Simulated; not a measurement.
{"formula": "CoIr3", "space_group": "Pm-3m", "property": "Bader charges", "method": {"name": "r²SCAN, with Bader's analysis of the density", "program": "our DFT code", "known_error": "In our tests on over 100 crystals, our DFT code's and VASP's mean charges of an element differed by 0.01 e in the median, and by about 0.3 e at most, in perchlorates, where our DFT code's match a calculation with all the electrons."}, "notes": ["A Bader charge is not an oxidation state: in a salt it's usually smaller, and in an alloy it also counts how the atoms share the space.", "Our own script averages the atoms' charges, and gives any maximum of the density on a bond between two like atoms of a non-metal or metalloid to those atoms.", "Electrons between the atoms, as in an electride, count as an atom's unless the density has a maximum there.", "The values leave out spin–orbit coupling.", "The remaining notes are on the crystal's structure and ground state.", "r²SCAN puts the magnetic metals Cr, Fe and Co too low in energy beside many of their compounds, so one that has been made can seem unstable, most of all where that element is among its competing phases.", "r²SCAN can give a metal moments that are too large, or that the real one lacks, and can choose the wrong order."], "caution": "The crystal's structure or ground state is in some doubt; see the notes after the results.", "structure": {"cell": {"a": 3.783}, "sites": [["Co", "1a", 0, 0, 0], ["Ir", "3c", 0, 0.5, 0.5]], "relaxed_in": "r²SCAN", "starting_structure": "a calculated one from the Alexandria database"}, "values": {"mean_charges_e": {"Co": 0.63, "Ir": -0.21}, "mean_basin_volumes_Å3": {"Co": 9.2, "Ir": 15.0}}, "ground_state": {"method": "r²SCAN", "program": "our DFT code", "energy_above_hull_meV_per_atom": 42, "magnetic_order": "antiferromagnetic"}, "notes_on_the_results": {"notes": ["The remaining notes are on the crystal's structure and ground state.", "Another structure of this formula, one built by analogy with a form of NiIr₃, in space group I4/mmm, lies 39 meV per atom below the crystal.", "In its magnetic order, a distortion strains the crystal by up to 0.3%, which is averaged out in the structure that is given."]}, "run_times": {"this_property": ["Our DFT code, r²SCAN single point with Bader charges (8 atoms, 784 k-points, spin-polarised): 60 s on 4 vCPUs (Intel Xeon)."]}}